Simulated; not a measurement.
{"formula": "Rb3AsF6", "space_group": "R3", "property": "spin–orbit splittings at the band edges", "method": {"name": "r²SCAN with spin–orbit coupling", "program": "dft", "known_error": "In our tests on 11 semiconductors with no atom heavier than tellurium, r²SCAN's split-off energies were typically 5% under the measured ones (in Carrier and Wei, arXiv:cond-mat/0403409), while its gaps are usually too narrow, and its spin splittings have had only one test against measurement (Sakano et al., arXiv:1205.3005)."}, "notes": ["The bands, and so the gap, were made self-consistent with spin–orbit coupling, with no atom moved.", "Coordinates of k are in the reciprocal axes of the conventional cell.", "The remaining notes are on the crystal's structure and ground state.", "The gap of a halide in r²SCAN is typically 25 to 35% too narrow, by our tests."], "caution": "The crystal's structure or ground state is in some doubt; see the notes after the results.", "structure": {"cell": {"a": 6.717, "c": 15.075}, "sites": [["Rb", "3a", 0, 0, 0], ["Rb", "3a", 0, 0, 0.2464], ["Rb", "3a", 0, 0, 0.4931], ["As", "3a", 0, 0, 0.7536], ["F", "9b", 0.0476, 0.8086, 0.8311], ["F", "9b", 0.0638, 0.3277, 0.3627]], "relaxed_in": "r²SCAN", "starting_structure": "a calculated one from the Open Quantum Materials Database"}, "values": {"r²SCAN_gap_without_the_coupling_eV": 5.48, "r²SCAN_gap_with_the_coupling_eV": 5.46, "valence_top_at": "zone-boundary point k = (0.5, 0, 0.5)", "conduction_bottom_at": "near k = (0.44, 0, 0.5)", "valence_spin_splitting_meV": 0, "valence_spin_splitting_coefficient_α_eV_Å": "under 0.05", "conduction_spin_splitting_meV": 12, "conduction_spin_splitting_coefficient_α_eV_Å": 0.09}, "ground_state": {"method": "r²SCAN", "program": "dft", "energy_above_hull_meV_per_atom": 61, "magnetic_order": "none"}, "notes_on_the_results": {"notes": ["Without the coupling, neither edge is a threefold level that lies clear of the other bands, so no split-off energy is given.", "Spins at the valence edge: the band's two branches lie within 1 meV of each other. Near the zone-boundary point k = (0.5, 0, 0.5) they have no splitting that is linear in k, or one with a coefficient under 0.05 eV Å. The fit gives about 0.011, which is too small to be resolved here.", "Spins at the conduction edge: the band's two branches lie 12 meV apart. The edge lies 0.068 Å⁻¹ from the zone-boundary point k = (0.5, 0, 0.5), where time reversal makes them meet, and 3.8 meV lower than the band there. Near that point they part by 2αk, with a linear coefficient α of 0.09 eV Å roughly along [2 1 0] and next to nothing across it. The spins keep mostly to one axis, roughly along [0 3 −1]. Their component along it makes up 92% of their squared length, with each direction of k weighted by its splitting squared. The points that are equivalent to it, or nearly, have other axes, and over them all the share is 41%. Rashba's pattern makes up 47% of the spins' squared length, with the same weights.", "The remaining notes are on the crystal's structure and ground state.", "Learned potentials relaxed some other structures of this formula and put them higher, and DFT didn't calculate them, so one may still be lower."]}, "run_times": {"this_property": ["r²SCAN+SOC single point with band energies (10 atoms, 4×4×4 k-mesh, with a search for the band edges over many further k-points): 11 s on 16 vCPUs (AMD EPYC)."]}}